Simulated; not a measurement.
{"formula": "Zr2Br3Cl3", "space_group": "Pm", "property": "electric field gradients and quadrupole couplings", "method": {"name": "r²SCAN+rVV10", "program": "dft", "known_error": "In our tests on 74 crystals, 83 quadrupole couplings of various elements lay typically 10% from the measured ones, and within 25% four times in five, though small ones can be far off."}, "notes": ["The gradients are for atoms at rest. Vzz is the tensor's principal value of largest size. A coupling is the size of eQVzz/h, for the isotope's tabulated quadrupole moment Q (Stone, IAEA, INDC(NDS)-0833, 2021). A site's number counts its element's sites in the structure's order."], "caution": "Some of these results are doubtful; see the notes after them.", "structure": {"cell": {"a": 6.455, "b": 6.149, "c": 6.59, "beta": 118.59}, "sites": [["Zr", "2c", 0, 0.2614, 0], ["Br", "1a", 0.0131, 0, 0.6757], ["Br", "1a", 0.3319, 0, 0.3251], ["Br", "1b", 0.6597, 0.5, 0.6693], ["Cl", "1a", 0.6944, 0, 0.0087], ["Cl", "1b", 0.3202, 0.5, 0.0026], ["Cl", "1b", 0.9904, 0.5, 0.3094]], "relaxed_in": "r²SCAN+rVV10", "starting_structure": "a calculated one from the Open Quantum Materials Database"}, "values": {"sites": {"Zr": {"Vzz_1e21_V_per_m2": -13.3, "asymmetry": 0.1, "isotope": "91Zr", "quadrupole_coupling_size_MHz": 56.7, "highest_NQR_line_MHz": 17.0}, "Br1": {"Vzz_1e21_V_per_m2": -11.2, "asymmetry": 0.59, "isotope": "79Br", "quadrupole_coupling_size_MHz": 83.6, "highest_NQR_line_MHz": 44.2}, "Br2": {"Vzz_1e21_V_per_m2": -11.6, "asymmetry": 0.54, "isotope": "79Br", "quadrupole_coupling_size_MHz": 86.9, "highest_NQR_line_MHz": 45.5}, "Br3": {"Vzz_1e21_V_per_m2": -8.93, "asymmetry": 0.82, "isotope": "79Br", "quadrupole_coupling_size_MHz": 66.6, "highest_NQR_line_MHz": 36.9}, "Cl1": {"Vzz_1e21_V_per_m2": -4.55, "asymmetry": 0.15, "Vzz_axis": "at 89° to its shortest bond (to Zr)", "isotope": "35Cl", "quadrupole_coupling_size_MHz": 8.99, "highest_NQR_line_MHz": 4.51}, "Cl2": {"Vzz_1e21_V_per_m2": -3.56, "asymmetry": 0.42, "Vzz_axis": "at 89° to its shortest bond (to Zr)", "isotope": "35Cl", "quadrupole_coupling_size_MHz": 7.03, "highest_NQR_line_MHz": 3.61}, "Cl3": {"Vzz_1e21_V_per_m2": -3.85, "asymmetry": 0.4, "Vzz_axis": "at 89° to its shortest bond (to Zr)", "isotope": "35Cl", "quadrupole_coupling_size_MHz": 7.6, "highest_NQR_line_MHz": 3.9}}}, "ground_state": {"method": "r²SCAN+rVV10", "program": "dft", "energy_above_hull_meV_per_atom": 9, "magnetic_order": "none"}, "notes_on_the_results": {"notes": ["By Löwdin's projections, Cl1's p orbital along the axis of Vzz holds 1.86 electrons, and the two across it 1.77 each on average; Cl2's p orbital along the axis of Vzz holds 1.84 electrons, and the two across it 1.76 each on average; Cl3's p orbital along the axis of Vzz holds 1.84 electrons, and the two across it 1.77 each on average. These counts move charge from anions to cations, so they compare only between sites with like neighbours, and to about 0.03 electron. In our tests an imbalance of under 0.2 electron followed the gradient poorly.", "Where the asymmetry is near 1, Vzz's sign and axis say little.", "The remaining notes are on the crystal's structure and ground state.", "In r²SCAN+rVV10, a gap as narrow as this crystal's is often half the real one, or less."]}, "run_times": {"this_property": ["r²SCAN+rVV10 single point with electric field gradients (8 atoms, 180 k-points): 29 s on 4 vCPUs (Intel Xeon).", "r²SCAN+rVV10 single point (8 atoms, 180 k-points): 34 s on 4 vCPUs (Intel Xeon).", "Together these used 4.2 vCPU-minutes."]}}